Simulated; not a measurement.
{"formula": "MnIrPtAl", "space_group": "I-4m2", "property": "Bader charges", "method": {"name": "r²SCAN, with Bader's analysis of the density", "program": "our DFT code", "known_error": "In our tests on over 100 crystals, our DFT code's and VASP's mean charges of an element differed by 0.01 e in the median, and by about 0.3 e at most, in perchlorates, where our DFT code's match a calculation with all the electrons."}, "notes": ["A Bader charge is not an oxidation state: in a salt it's usually smaller, and in an alloy it also counts how the atoms share the space.", "Our own script averages the atoms' charges, and gives any maximum of the density on a bond between two like atoms of a non-metal or metalloid to those atoms.", "Electrons between the atoms, as in an electride, count as an atom's unless the density has a maximum there.", "The values leave out spin–orbit coupling.", "The remaining notes are on the crystal's structure and ground state.", "r²SCAN can give a metal moments that are too large, or that the real one lacks, and can choose the wrong order."], "caution": "The crystal's structure or ground state is in some doubt; see the notes after the results.", "structure": {"cell": {"a": 4.067, "c": 6.829}, "sites": [["Mn", "2a", 0, 0, 0], ["Ir", "2c", 0, 0.5, 0.25], ["Pt", "2d", 0, 0.5, 0.75], ["Al", "2b", 0, 0, 0.5]], "relaxed_in": "r²SCAN", "starting_structure": "a calculated one from the Alexandria database"}, "values": {"mean_charges_e": {"Mn": 0.96, "Ir": -1.6, "Pt": -1.49, "Al": 2.12}, "mean_basin_volumes_Å3": {"Mn": 9.6, "Ir": 21.3, "Pt": 20.6, "Al": 5.0}}, "ground_state": {"method": "r²SCAN", "program": "our DFT code", "energy_above_hull_meV_per_atom": 72, "magnetic_order": "antiferromagnetic"}, "notes_on_the_results": {"notes": ["The remaining notes are on the crystal's structure and ground state.", "The crystal's relaxation began in space group F-43m with 4 atoms in the primitive cell, and didn't keep that symmetry.", "Against the structure on which the magnetic orders were first compared, the lowest one's relaxation strains the crystal by up to 11.3%."]}, "run_times": {"this_property": ["Our DFT code, r²SCAN single point with Bader charges (8 atoms, 720 k-points, spin-polarised): 76 s on 4 vCPUs (Intel Xeon)."]}}